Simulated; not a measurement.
{"material": "ZrO2 with La on 6.25% of the cation sites and compensating vacancies on 1.56% of the O sites, as a (001) film at +2% biaxial strain", "series": ["Fluorite oxides with 2 La on cation sites and 1 anion vacancy, in a cell of 32 formula units, as a (001) film at +2% strain: the host changes", "ZrO2 with 2 X on cation sites and 1 anion vacancy, in a cell of 32 formula units, as a (001) film at +2% strain: the element X changes", "ZrO2 with 2 La on cation sites and 1 anion vacancy, in a cell of 32 formula units, as a (001) film: the strain changes", "ZrO2 with 2n La on cation sites and n anion vacancies, in a cell of 32 formula units, as a (001) film at +2% strain: the number n changes"], "method": "Plane-wave PAW DFT in our DFT code, with static nuclei, in a neutral periodic cell of 32 formula units, Zr30La2O63. Structures were searched with the learned potential PET-MAD, which also proposed the steps, and relaxed on r²SCAN+rVV10's forces at the k-point (¼, ¼, ¼). Values in r²SCAN, PBEsol and LDA are each relaxed again in that functional, on its own lattice, and HSE06's are single points on the r²SCAN+rVV10 structures. Energies, gaps and charges are taken on four k-points that include Γ, after a search for lower electronic states, which also tries spin in the main method, and in the others if the gap is narrow. A gap is between the last filled and the first empty level there, a defect's included. The smooth cutoff is centred at 570 eV, or 510 eV in HSE06. The film is a bulk cell with no surfaces, whose plane is held at this strain from the same composition's stress-free polar phase (positive is tensile). It can stretch and shear out of that plane. The polar phase's long axis is a, its polar and spacer layers alternate along b, and its polar axis is c. Space groups are those of the pure oxides. The starting state was tested for a plateau by relaxing its atoms further, towards 0.001 eV/Å, and then its cell if they moved, and any fall of over 0.5 meV per formula unit was kept. The reversed states and any minimum on a route weren't tested so. The cations are in one fixed quasi-random arrangement. Coordinations are Hoppe's effective ones, with their weighted bond lengths. The dopants' and vacancies' sites aren't searched again in the reversed state, so it can differ in energy. Uniform reversal is a climbing elastic band on which the rows of anions along c are held in step, as is the ions' net shift along a and b. The atoms are otherwise free. A barrier is its top over the starting state. That top wasn't tested for a second unstable direction, so a lower way may lie beside it. The polarisation is half the charge that a reversal moves along c, by Berry phases. Those phases, and the images' and the reversed state's energies, are at (¼, ¼, ¼). The steepest slope is the field along c at which the band's own path would run downhill throughout. Nothing is relaxed in a field, so it only estimates the intrinsic coercive field. Real films switch by nuclei and moving walls, at lower fields. The free path holds no atoms, and its barrier depends on the cell's size. It was searched with PET-MAD, on which its way between the saddles rests. The other methods have only the saddle that is highest in the main one.", "known_errors": ["The checks against measurements give mean differences, for r²SCAN+rVV10 unless another method is named. Our marks were set beforehand. A value's is in brackets, and changes between compositions or stresses have to be within 50% of their size, with 80% going the right way.", "The polarisation by the tetragonal route, against spontaneous ones inferred from Y-doped HfO2 films: 12% off on 3 values (mark 20%). This met our marks.", "That polarisation, against √3 times the remanent one of (111) HfO2 films with Ce, Y or Zr: 2.1 times as large on 5 values (mark 20%); the changes are 46% off; 2 of 2 go the right way. This missed our marks. A remanent value counts only the part of a film that is polar and switches.", "The steepest slope of a uniform reversal's energy against its polarisation, on the route where it's least, against the coercive fields along c of (111) HfO2 films with Ce, Y or Zr: 7.7 times as large on 5 values (mark 50%). This missed our marks. Films switch by nuclei and moving walls.", "Barriers have no measured values. Other dopants weren't checked, nor the effects of vacancies or strain.", "VASP's r²SCAN+rVV10 differs by 4% on 22 barriers (of 74 meV per formula unit on average).", "In undoped crystals, on 24 barriers (of 106 meV per formula unit on average), the differences from the RPA are 5% for r²SCAN+rVV10, 7% for r²SCAN, 5% for PBEsol, 9% for LDA and 12% for HSE06.", "The free path is searched twice, the second time harder, and the lower sound one is kept. ", "Our DFT code warns that the Berry phases' mesh is coarse, but 2×2×4 k-points changed 15 polarisations by 0.3% at most.", "Another quasi-random arrangement of the dopants changed 48 uniform barriers by 11% on average, and 37 meV per formula unit at most."], "doubts": ["Some of these results are doubtful; see the notes after them."], "starting_state": {"r²SCAN+rVV10": {"a_b_c_A": [5.406, 5.188, 5.07], "angles_deg": [89.8, 90.0, 90.0], "volume_per_cation_site_A3": 35.55, "by_element": {"La": {"coordination": 6.6, "bond_A": 2.411, "bader_charge_e": 2.15}, "Zr": {"coordination": 6.4, "bond_A": 2.152, "bader_charge_e": 2.69}, "O": {"coordination": 3.2, "bond_A": 2.158, "bader_charge_e": -1.35}}, "mean_anion_shifts_from_fluorite_A": {"tetragonal_along_a": 0.378, "polar_along_c": 0.247, "antipolar_along_c": 0.253}, "mean_stress_in_the_plane_GPa": 7.2}, "gap_eV": {"r²SCAN+rVV10": 3.79, "HSE06": 4.85}}, "uniform_reversal": {"by the tetragonal structure": {"motion": "The threefold oxygens go back through their fluorite sites, and the same layers end polar.", "barrier_meV_per_formula_unit": {"r²SCAN+rVV10": 36.4, "PBEsol": 35.1, "LDA": 42.4}, "polarisation_uC_per_cm2": {"r²SCAN+rVV10": 35.3, "PBEsol": 37.8, "LDA": 42.5}, "reversed_state's_energy_meV_per_formula_unit": {"r²SCAN+rVV10": 33.7, "PBEsol": 30.7, "LDA": 31.7}, "no_field": "In r²SCAN+rVV10, PBEsol and LDA the band takes another way, or is too irregular for one.", "r²SCAN+rVV10": {"band": "It began as a straight one by the undistorted tetragonal structure, since a band by way of the relaxed tetragonal minimum was higher.", "note": "A structure on the way lies below both polar states, so they're only metastable against it.", "anions'_mean_travel_against_the_cations_A": 0.425, "effective_charge_of_an_anion_over_that_travel_e": -1.88, "images": {"charge_switched_uC_per_cm2": [0.0, 6.1, 13.4, 19.8, 27.0, 34.9, 41.0, 41.2, 40.8, 40.4, 39.3, 36.9, 35.2, 34.6, 34.7, 34.6, 35.3, 36.0, 36.2, 36.3, 37.9, 40.1, 43.9, 49.9, 59.7, 63.7, 70.7], "energy_meV_per_formula_unit": [0.0, 5.6, 14.8, 16.3, 8.5, -12.4, -9.3, 6.4, 16.2, 22.7, 25.0, 27.8, 30.0, 31.3, 32.4, 32.4, 25.8, 10.5, -2.3, -11.6, -8.2, 0.9, 13.6, 27.9, 36.3, 35.7, 33.7], "largest_force_left_eV_per_A": 0.05}}, "top": {"r²SCAN+rVV10": {"a_b_c_A": [5.406, 5.188, 5.095], "angles_deg": [91.2, 87.3, 90.0], "volume_per_cation_site_A3": 35.68, "by_element": {"La": {"coordination": 6.8, "bond_A": 2.396, "bader_charge_e": 2.14}, "Zr": {"coordination": 6.0, "bond_A": 2.134, "bader_charge_e": 2.68}, "O": {"coordination": 3.1, "bond_A": 2.144, "bader_charge_e": -1.35}}, "mean_anion_shifts_from_fluorite_A": {"tetragonal_along_a": 0.354, "polar_along_c": -0.111, "antipolar_along_c": -0.142}, "mean_stress_in_the_plane_GPa": 5.0}, "gap_eV": {"r²SCAN+rVV10": 3.88, "HSE06": 4.95}}}, "with the layers changing roles": {"motion": "The spacer layers turn polar as the polar ones turn into spacers. Halfway is the Pbcn structure, or the tetragonal one where the antipolar shift vanishes.", "no_band_to_a_reversed_state": "In r²SCAN+rVV10 the reversed state relaxed to a structure nearer to the monoclinic phase. It ended 0.17 Å rms from the pure monoclinic phase, with 0 atoms over 0.7 Å from its sites, and 23% of the way to the tetragonal phase."}, "across the cation planes": {"motion": "The threefold oxygens go on through a plane of cations, by the Pbcm structure. That moves charge the opposite way to the other two routes.", "barrier_meV_per_formula_unit": {"r²SCAN+rVV10": 134.6, "r²SCAN": 152.1, "PBEsol": 135.9, "LDA": 125.0, "HSE06": 172.4}, "polarisation_uC_per_cm2": {"r²SCAN+rVV10": 68.9, "r²SCAN": 71.4, "PBEsol": 68.9, "LDA": 67.0}, "steepest_slope_as_a_field_there_and_back_MV_per_cm": {"r²SCAN+rVV10": [13.9, 13.5], "r²SCAN": [14.7, 14.6], "PBEsol": [14.1, 14.0], "LDA": [13.9, 13.6]}, "reversed_state's_energy_meV_per_formula_unit": {"r²SCAN+rVV10": 6.4, "r²SCAN": 6.9, "PBEsol": 5.6, "LDA": 5.1}, "r²SCAN+rVV10": {"anions'_mean_travel_against_the_cations_A": 0.748, "effective_charge_of_an_anion_over_that_travel_e": -2.08, "images": {"charge_switched_uC_per_cm2": [0.0, 8.2, 18.8, 32.3, 50.0, 70.1, 88.4, 105.1, 118.9, 129.6, 137.8], "energy_meV_per_formula_unit": [0.0, 7.5, 36.0, 75.6, 116.3, 134.5, 118.8, 80.6, 39.8, 13.7, 6.4], "largest_force_left_eV_per_A": 0.03}}, "top": {"r²SCAN+rVV10": {"a_b_c_A": [5.406, 5.188, 4.922], "angles_deg": [90.5, 89.9, 90.0], "volume_per_cation_site_A3": 34.52, "by_element": {"La": {"coordination": 6.8, "bond_A": 2.438, "bader_charge_e": 2.14}, "Zr": {"coordination": 6.3, "bond_A": 2.157, "bader_charge_e": 2.67}, "O": {"coordination": 3.1, "bond_A": 2.153, "bader_charge_e": -1.34}}, "mean_anion_shifts_from_fluorite_A": {"tetragonal_along_a": 0.353, "polar_along_c": 0.611, "antipolar_along_c": 0.61}, "mean_stress_in_the_plane_GPa": 8.8}, "gap_eV": {"r²SCAN+rVV10": 3.52, "HSE06": 4.6}}}}, "easiest_uniform_route": {"r²SCAN+rVV10": "by the tetragonal structure", "PBEsol": "by the tetragonal structure", "LDA": "by the tetragonal structure"}, "lowest_free_path_found": {"search": "PET-MAD relaxed 8 paths, towards 2 reversed states. The one that was kept, by its r²SCAN+rVV10 top, began as the route by the tetragonal structure, taken as a moving front. It has 4 high summits in PET-MAD, of which r²SCAN+rVV10 refined 1.", "barrier_meV_per_formula_unit": {"r²SCAN+rVV10": 33.5, "PBEsol": 31.0, "LDA": 34.7}, "PET-MAD": {"deepest_well_on_the_way_under_both_polar_states_meV_per_formula_unit": 18}, "r²SCAN+rVV10": {"barrier_eV_per_cell": 1.07, "barrier_over_the_lowest_uniform_one": 0.92, "rows_of_oxygen_at_the_top": {"under a fifth of the way": 0, "on their way": 1, "over four fifths of the way": 7}}, "top": {"r²SCAN+rVV10": {"a_b_c_A": [5.406, 5.188, 5.088], "angles_deg": [90.9, 88.3, 90.0], "volume_per_cation_site_A3": 35.66, "by_element": {"La": {"coordination": 6.8, "bond_A": 2.403, "bader_charge_e": 2.15}, "Zr": {"coordination": 6.1, "bond_A": 2.138, "bader_charge_e": 2.68}, "O": {"coordination": 3.1, "bond_A": 2.147, "bader_charge_e": -1.35}}, "mean_anion_shifts_from_fluorite_A": {"tetragonal_along_a": 0.358, "polar_along_c": -0.142, "antipolar_along_c": -0.148}, "mean_stress_in_the_plane_GPa": 5.5}, "gap_eV": {"r²SCAN+rVV10": 3.95, "HSE06": 5.03}}}, "changes": {"from": "ZrO2 with La on 6.25% of the cation sites and compensating vacancies on 1.56% of the O sites, as a (001) film at 0% biaxial strain", "the barrier to uniform reversal by the tetragonal structure, in meV per formula unit": {"r²SCAN+rVV10": -7.9, "PBEsol": -5.4, "methods_agree_on_the_sign": "yes among these, but there is no value in r²SCAN and LDA", "note": "The other case's record lists a doubt on this."}, "the barrier to uniform reversal across the cation planes, in meV per formula unit": {"r²SCAN+rVV10": 8.3, "r²SCAN": 14.4, "PBEsol": 6.8, "LDA": -1.9, "HSE06": 16.7, "methods_agree_on_the_sign": "too close to tell"}, "the barrier on the lowest free path found, in meV per formula unit": {"r²SCAN+rVV10": 7.4, "LDA": 15.5, "methods_agree_on_the_sign": "yes among these, but there is no value in r²SCAN and PBEsol", "note": "The other case's record lists a doubt on this. The two paths lead to different reversed states, by different routes, which the methods can rank differently."}, "the polarisation that reverses by the tetragonal structure, in μC/cm²": {"r²SCAN+rVV10": -9.0, "PBEsol": -7.9, "methods_agree_on_the_sign": "yes among these, but there is no value in r²SCAN and LDA", "note": "The other case's record lists a doubt on this."}, "the polarisation that reverses across the cation planes, in μC/cm²": {"r²SCAN+rVV10": 3.4, "r²SCAN": 4.4, "PBEsol": 3.0, "LDA": 1.1, "methods_agree_on_the_sign": "yes"}}, "r²SCAN+rVV10_structure_at_the_top_by_the_tetragonal_structure": {"cell_A": [[10.812, 0.0, 0.0], [0.0, 10.377, 0.0], [0.485, -0.211, 10.177]], "fractional_positions": {"La": "0.9902 0.0046 0.0198; 0.2577 0.4996 0.2719", "Zr": "0.9868 0.9983 0.5204; 0.0138 0.2399 0.2808; 0.0059 0.2539 0.7702; 0.9987 0.5024 0.0229; 0.9889 0.4974 0.5214; 0.0152 0.7412 0.2764; 0.0052 0.7434 0.7730; 0.2555 0.0090 0.2755; 0.2613 0.0114 0.7693; 0.2337 0.2472 0.0040; 0.2457 0.2523 0.5290; 0.2574 0.5197 0.7781; 0.2317 0.7625 0.0144; 0.2364 0.7494 0.5192; 0.4855 0.0018 0.0234; 0.4843 0.9919 0.5151; 0.5140 0.2334 0.2857; 0.5081 0.2425 0.7810; 0.5193 0.5001 0.0149; 0.4958 0.5003 0.5262; 0.5143 0.7352 0.2744; 0.5067 0.7463 0.7761; 0.7611 0.0106 0.2841; 0.7591 0.0154 0.7742; 0.7351 0.2478 0.0362; 0.7376 0.2536 0.5262; 0.7658 0.5111 0.2741; 0.7642 0.5131 0.7791; 0.7321 0.7638 0.0126; 0.7340 0.7504 0.5196", "O": "0.1525 0.1299 0.1507; 0.1012 0.1029 0.3929; 0.1549 0.1198 0.6447; 0.1183 0.1424 0.8894; 0.0958 0.3660 0.1297; 0.1543 0.3422 0.3883; 0.0818 0.3645 0.6269; 0.1597 0.3812 0.8824; 0.1528 0.6259 0.1358; 0.1026 0.6185 0.4065; 0.1545 0.6224 0.6526; 0.1024 0.6293 0.8979; 0.0884 0.8545 0.1334; 0.1703 0.8556 0.3717; 0.0694 0.8545 0.6168; 0.1551 0.8727 0.8694; 0.3972 0.1479 0.1504; 0.3541 0.1285 0.4040; 0.4065 0.1275 0.6533; 0.3562 0.1288 0.8983; 0.4165 0.3772 0.3872; 0.3330 0.3872 0.6400; 0.4017 0.3753 0.9194; 0.4208 0.6087 0.1490; 0.3681 0.6454 0.4074; 0.4047 0.6250 0.6562; 0.3563 0.6376 0.9009; 0.3244 0.9049 0.1129; 0.4180 0.8963 0.3564; 0.3239 0.8936 0.6150; 0.4070 0.8922 0.8677; 0.6425 0.1107 0.1558; 0.6083 0.1125 0.4086; 0.6526 0.1307 0.6600; 0.6003 0.1271 0.9071; 0.5735 0.3569 0.1351; 0.6692 0.3564 0.3750; 0.5787 0.3625 0.6326; 0.6595 0.3764 0.8875; 0.6636 0.6236 0.1466; 0.6093 0.6097 0.3978; 0.6541 0.6195 0.6496; 0.6096 0.6272 0.8952; 0.5639 0.8484 0.1103; 0.6624 0.8553 0.3661; 0.5679 0.8513 0.6139; 0.6520 0.8728 0.8674; 0.8810 0.1538 0.1619; 0.8568 0.1362 0.4097; 0.9066 0.1292 0.6549; 0.8467 0.1498 0.8959; 0.8293 0.4002 0.1131; 0.9163 0.3956 0.3682; 0.8325 0.3902 0.6255; 0.9188 0.4036 0.8661; 0.9122 0.6249 0.1575; 0.8547 0.6373 0.4016; 0.9017 0.6297 0.6504; 0.8540 0.6391 0.9028; 0.8138 0.8943 0.1236; 0.9170 0.8968 0.3597; 0.8148 0.9046 0.6045; 0.8946 0.8863 0.8518"}}, "notes_on_the_results": {"doubts": ["In r²SCAN, the reversed state of the route by the tetragonal structure relaxed to a structure nearer to the monoclinic phase. It ended 0.14 Å rms from the pure monoclinic phase, with 0 atoms over 0.7 Å from its sites, and 16% of the way to the tetragonal phase.", "The structure found as the top of the route by the tetragonal structure lies no higher than an end of its path in HSE06 (27.8 meV per formula unit), so it's no top there, and isn't given as a barrier.", "In r²SCAN no saddle was found near the free path's top, so it has no value there.", "The structure found as the free path's top lies no higher than an end of its path in HSE06 (27.0 meV per formula unit), so it's no top there, and isn't given as a barrier."]}, "run_times": ["tighter r²SCAN+rVV10 relaxations of the phases in our DFT code, 5 runs (95 atoms): 51 to 110 s each on 8 vCPUs (AMD EPYC, AMD EPYC 9755, Intel Xeon 6975P-C).", "one route's r²SCAN+rVV10 relaxations and elastic bands in our DFT code, with starts and steps from PET-MAD, 4 runs (95 atoms): 341 to 2,492 s each on 8 vCPUs (AMD EPYC 9755).", "a search for paths with PET-MAD, and its r²SCAN+rVV10 saddles in our DFT code, 2 runs (95 atoms): 927 to 2,073 s each on 16 vCPUs (AMD EPYC 9755, Intel Xeon 6975P-C).", "r²SCAN+rVV10 single points in our DFT code, with a search for lower electronic states and Bader charges (95 atoms): 1,266 s on 8 vCPUs (AMD EPYC 9755).", "the phases, bands and saddle relaxed again in r²SCAN, in our DFT code, with steps from PET-MAD (95 atoms): 1,079 s on 8 vCPUs (AMD EPYC 9755).", "tighter r²SCAN relaxations of the phases in our DFT code (95 atoms): 191 s on 8 vCPUs (AMD EPYC 9755).", "r²SCAN single points in our DFT code, with a search for lower electronic states (95 atoms): 582 s on 8 vCPUs (AMD EPYC 9755).", "the phases, bands and saddle relaxed again in PBEsol, in our DFT code, with steps from PET-MAD (95 atoms): 3,606 s on 8 vCPUs (AMD EPYC 9755).", "tighter PBEsol relaxations of the phases in our DFT code (95 atoms): 210 s on 8 vCPUs (AMD EPYC 9755).", "PBEsol single points in our DFT code, with a search for lower electronic states (95 atoms): 180 s on 8 vCPUs (AMD EPYC 9755).", "the phases, bands and saddle relaxed again in LDA, in our DFT code, with steps from PET-MAD (95 atoms): 1,927 s on 8 vCPUs (AMD EPYC 9755).", "tighter LDA relaxations of the phases in our DFT code (95 atoms): 177 s on 8 vCPUs (AMD EPYC 9755).", "LDA single points in our DFT code, with a search for lower electronic states (95 atoms): 148 s on 8 vCPUs (AMD EPYC 9755).", "HSE06 single points in our DFT code, with a search for lower electronic states, 2 runs (95 atoms): 13 to 51 s each on one H100.", "r²SCAN+rVV10 single points in our DFT code, with a search for lower electronic states and Berry phases (95 atoms): 1,837 s on 8 vCPUs (AMD EPYC 9755).", "r²SCAN single points in our DFT code, with a search for lower electronic states and Berry phases (95 atoms): 554 s on 8 vCPUs (AMD EPYC 9755).", "PBEsol single points in our DFT code, with a search for lower electronic states and Berry phases (95 atoms): 583 s on 8 vCPUs (Intel Xeon 6975P-C).", "LDA single points in our DFT code, with a search for lower electronic states and Berry phases (95 atoms): 455 s on 8 vCPUs (AMD EPYC 9755)."]}